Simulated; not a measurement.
{"formula": "LaSiP3", "space_group": "P2_1/c", "property": "point defect", "of": {"defect": "As on P's site", "site": ["P", "4e", 0.3213, 0.7099, 0.7429]}, "method": {"name": "HSE06 supercell at one k-point, with the atoms held where r²SCAN left them after a search in PBEsol, and corrected for its size", "program": "VASP 6.6.1, with our DFT code for the band gap and the permittivities, and pydefect 0.10.1 for the correction"}, "notes": ["VASP then ran HSE06 on one of the defect's structures and on the perfect cell, with the atoms held. Those are the states that were stable in r²SCAN or might become so, and the hybrid hasn't tested any other charge. The valence-band top is the perfect cell's highest level, moved by r²SCAN's step from its k-point to the true top, and the gap of 1.3 eV is HSE06's by our DFT code.", "An electron that might trap itself beside it wasn't sought. Only the nearest neighbours are listed, so longer bonds may be left out."], "caution": "Some of these results are doubtful; see the notes after them.", "structure": {"cell": {"a": 4.359, "b": 12.88, "c": 7.904, "beta": 93.62}, "sites": [["La", "4e", 0.1724, 0.1876, 0.0402], ["Si", "4e", 0.4724, 0.5542, 0.82], ["P", "4e", 0.1601, 0.058, 0.4555], ["P", "4e", 0.3213, 0.7099, 0.7429], ["P", "4e", 0.3321, 0.526, 0.3986]], "relaxed_in": "r²SCAN", "starting_structure": "a calculated one from the Open Quantum Materials Database"}, "values": {"host_band_gap_eV": 1.27, "stable_charges": [0], "transition_levels": []}, "ground_state": {"method": "r²SCAN", "program": "our DFT code", "energy_above_hull_meV_per_atom": 5, "magnetic_order": "none"}, "notes_on_the_results": {"notes": ["Charges from +2 to −2 were calculated, in a supercell of 80 atoms whose images lie 11.4 Å apart. There, at one mean-value k-point, away from Γ, VASP relaxed 16 defect structures with PBEsol, and then, with r²SCAN, the best at each charge that the defect held. A relaxation stops, often at its first step in the second functional, once it is predicted to gain under 4 meV more in the first or 8 meV in the second, and that gain is counted. One that runs out of steps may have up to 50 meV left. The size correction (after Kumagai and Oba) uses a static permittivity of 17.0 to 19.3 by axis. Of three sites it is on the one that is lowest at a charge of 0, by 0.13 and 0.17 eV in PBEsol. Its other charges were started only there, and on another site its levels may differ.", "The defect is neutral at every Fermi level, with no level found in the gap. No positive state was found to be stable in the gap. No negative state was found to be stable in the gap.", "Counting from the valence-band top, the study from r²SCAN's energies, in the same gap, has no level in the gap.", "At a charge of 0, it has 1 Si at 2.29 Å, where P had 1 Si at 2.19 Å.", "Much of the conduction-band bottom lies on La, whose 4f levels r²SCAN misplaces, so the defect's levels are less sure than usual.", "The remaining notes are on the crystal's structure and ground state.", "The crystal lies 5 meV per atom above another structure of this formula, one from the Materials Project in space group Pna2_1.", "At its size, the gap in r²SCAN is typically 20 to 40% too narrow, by our tests, and can be under half the real one."], "on_the_method": {"known_error": "This sort of defect wasn't checked systematically, but donors' levels deeper than 0.1 eV were 0.3 eV from measured ones on average, and anion vacancies' 0.5 eV."}}, "run_times": {"this_property": ["Our DFT code, r²SCAN single point (20 atoms, 24 k-points): 12 s on 4 vCPUs (AMD EPYC).", "Our DFT code, HSE06 single point with band energies (20 atoms, 54 k-points, bands at 5 k-points): 4.9 min on 32 vCPUs (AMD EPYC).", "Our DFT code, r²SCAN single point with band energies (20 atoms, 48 k-points, bands at 4 k-points): 16 s on 4 vCPUs (AMD EPYC).", "Our DFT code, r²SCAN DFPT Γ-point phonons, permittivity and Born charges with their ground state (20 atoms, 56 k-points, further k-points of its own for the field's response): 2.0 min on 16 vCPUs (AMD EPYC).", "pydefect, finite-size charge corrections, 18 runs: 2 to 4 s each on 4 vCPUs (AMD EPYC), summing to 52 s.", "Its runs, timed or not, include those on the perfect crystal, and the semilocal search for the defect's structures."]}}